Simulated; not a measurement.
{"formula": "BaMg2PtAl", "space_group": "P4/mmm", "property": "plasma frequency and Fermi velocity", "method": {"name": "r²SCAN", "program": "The DFT code and BoltzTraP2 26.3.1", "known_error": "In our tests on 28 metals, its plasma frequencies missed the measured ones by 13% in the median and were mostly too high, most of all in the magnets Fe and FeSn, at 1.7 and 2.6 times the measured."}, "notes": ["BoltzTraP2 interpolated the bands from 385 irreducible k-points. The sums over the Fermi surface are at 300 K, without spin–orbit coupling. The plasma frequency is Drude's, unscreened. All electrons are taken to have one mean free path λ, which isn't calculated. Correlations that make electrons heavier are left out.", "These are the figures of the magnetic order that is given, and can change much with that order.", "The remaining notes are on the crystal's structure and ground state.", "r²SCAN can give a metal moments that are too large, or that the real one lacks, and can choose the wrong order."], "values": {"plasma_frequency_eV": 2.22, "rms_fermi_velocity_1e5_m_per_s": 4.84, "resistivity_times_mean_free_path_1e-16_ohm_m2": 54.7, "lowest_plasma_frequency_eV": 2.2, "highest_plasma_frequency_eV": 2.24, "resistivity_times_mean_free_path_along_best_axis_1e-16_ohm_m2": 51.4, "resistivity_times_mean_free_path_along_worst_axis_1e-16_ohm_m2": 56.6, "spin_polarisation_of_current_percent": 49}, "structure": {"cell": {"a": 5.134, "c": 4.855}, "sites": [["Ba", "1a", 0, 0, 0], ["Mg", "2e", 0, 0.5, 0.5], ["Pt", "1d", 0.5, 0.5, 0.5], ["Al", "1c", 0.5, 0.5, 0]], "relaxed_in": "r²SCAN", "starting_structure": "a calculated one from the Alexandria database"}, "ground_state": {"method": "r²SCAN", "program": "dft", "energy_above_hull_meV_per_atom": 52, "magnetic_order": "ferromagnetic"}, "notes_on_the_results": {"notes": ["The plasma frequency is 2.24 eV in the ab plane and 2.20 along c, with a root mean square of 2.22.", "The resistivity times λ is 56.6 × 10⁻¹⁶ Ω m² in the ab plane and 51.4 along c, with a harmonic mean of 54.7.", "The mean plasma frequency is 1.92 eV for the majority spin and 1.12 eV for the minority spin, which add in squares. In these sums the two spins have 0.11 and 0.10 states per eV and atom, with root-mean-square velocities of 5.86 and 3.48 × 10⁵ m/s. With one relaxation time, the current's spin polarisation is 49%, in favour of the majority spin."]}, "run_times": {"this_property": ["r²SCAN single point with band energies (5 atoms, 768 k-points, bands at 70 k-points, spin-polarised): 27 s on 4 vCPUs (AMD EPYC).", "r²SCAN single point with band energies, 4 runs (5 atoms, 768 k-points, spin-polarised): from 9 s (bands at 165 k-points) to 17 s (bands at 320 k-points) on 16 vCPUs, summing to 51 s.", "BoltzTraP2, band interpolation and Boltzmann transport, 3 runs (5 atoms): from 5 s (7 bands, 70 irreducible k-points) to 6 s (6 bands, 385 irreducible k-points) on 4 vCPUs (AMD EPYC), summing to 17 s.", "Together these used 17 vCPU-minutes."]}}